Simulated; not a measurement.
{"formula": "CuHg2GaTe4", "space_group": "I-42m", "property": "effective masses", "method": {"name": "HSE06 with spin–orbit coupling and without phonons, as the bare bands' conductivity masses, averaged over each edge's carriers at 300 K", "program": "dft"}, "notes": ["The remaining notes are on the crystal's structure and ground state.", "r²SCAN+rVV10 puts Cu's and Ag's filled d levels too high, so such a compound's gap is typically 0.6 to 1.1 eV too narrow, and can close."], "caution": "Some of these results are doubtful; see the notes after them.", "values": {"electron_mass_mₑ": 0.048, "electron_mass_in_the_lightest_direction_mₑ": 0.044, "electron_mass_in_the_heaviest_direction_mₑ": 0.06, "electron_density_of_states_mass_mₑ": 0.042, "effective_density_of_conduction_states_at_300_K_per_cm3": 2.2e+17, "hole_mass_mₑ": 0.28, "hole_mass_in_the_lightest_direction_mₑ": 0.24, "hole_mass_in_the_heaviest_direction_mₑ": 0.43, "hole_density_of_states_mass_mₑ": 0.22, "effective_density_of_valence_states_at_300_K_per_cm3": 2.6e+18}, "structure": {"cell": {"a": 6.215, "c": 12.687}, "sites": [["Cu", "2a", 0, 0, 0], ["Hg", "4d", 0, 0.5, 0.25], ["Ga", "2b", 0, 0, 0.5], ["Te", "8i", 0.245, 0.245, 0.1118]], "relaxed_in": "r²SCAN+rVV10", "starting_structure": "a calculated one, made by putting other elements into a structure from the Materials Project or the Crystallography Open Database and relaxing it with the learned potential PET-OMat"}, "ground_state": {"method": "r²SCAN+rVV10", "program": "dft", "energy_above_hull_meV_per_atom": 13, "magnetic_order": "none"}, "notes_on_the_results": {"notes": ["Electrons at 300 K, from the DFT code's levels in HSE06, with spin–orbit coupling. The sums are on a k-mesh of 201,600 points, which is filled where there are carriers. HSE06's levels were found at 48 distinct points, and give a gap of 0.32 eV. The electrons lie in one valley at Γ.", "Over all their valleys, the conductivity mass is 0.044 mₑ in the ab plane and 0.060 along c, with a harmonic mean of 0.048. The density-of-states mass is 0.042 mₑ, and so the complexity factor is 0.8, which is that mass over the conductivity mass's harmonic mean in all three directions, both unrounded, to the power 3/2. Among the calculated states within 0.1 eV of the edge, the next band lies at least 1.62 eV higher at the same wavevector.", "By our limits, HSE06 was made self-consistent on a thinned k-mesh here. In our tests such a mesh left light masses up to 7% off where the direct gap was under 0.8 eV.", "The least direct gap is only 0.32 eV. Light masses often go nearly as that gap, and then share HSE06's error in it. Their mean at 300 K can be well above the mass at the edge itself.", "Holes at 300 K, from the DFT code's levels in HSE06, with spin–orbit coupling. The sums are on a k-mesh of 92,160 points, which is filled where there are carriers. HSE06's levels were found at 302 distinct points, and give a gap of 0.32 eV. The holes lie in one valley at Γ.", "Over all their valleys, the conductivity mass is 0.24 mₑ in the ab plane and 0.43 along c, with a harmonic mean of 0.28. The density-of-states mass is 0.22 mₑ, and so the complexity factor is 0.7, which is that mass over the conductivity mass's harmonic mean in all three directions, both unrounded, to the power 3/2. Among the calculated states within 0.1 eV of the edge, the next band lies at least 0.12 eV lower at the same wavevector.", "The remaining notes are on the crystal's structure and ground state.", "Another structure of this formula, one from Alexandria in space group I-4, lies 13 meV per atom below the crystal."], "on_the_method": {"known_error": "We have no test on so narrow a gap, and in our tests on 15 crystals without moments and with gaps over 1 eV, HSE06's electron masses were typically 10% from the measured ones, while holes' are less sure."}}, "run_times": {"this_property": ["HSE06 single point, 2 runs (8 atoms, 75 k-points): 38 to 41 s each on 16 vCPUs (AMD EPYC).", "HSE06 single point with band energies (8 atoms, 75 k-points, bands at 3 k-points): 83 s on 16 vCPUs (AMD EPYC).", "r²SCAN single point with band energies, 2 runs (8 atoms, 32 k-points, bands at 35 k-points): 17 to 20 s each on 4 vCPUs (AMD EPYC).", "r²SCAN+SOC single point with band energies, 2 runs (8 atoms, 32 k-points, bands at 35 k-points): 36 to 40 s each on 32 vCPUs (AMD EPYC).", "HSE06+SOC single point with band energies, 50 runs (8 atoms, 32 k-points): from 2.1 min (bands at 1 k-point) to 11 min (bands at 9 k-points) on 32 vCPUs (AMD EPYC), summing to 5.3 h.", "Together these used 170 vCPU-hours."]}}